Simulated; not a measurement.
{"formula": "NaBr", "space_group": "Fm-3m", "property": "surface energy and band edges", "of": {"face": "(2 1 0)", "termination": "NaBr, with NaBr at 1.32 Å beneath it as cut"}, "method": {"name": "r²SCAN+rVV10 on a slab, with HSE06 for the band edges that are marked so", "program": "dft", "known_error": "In our tests on ten faces, ionisation energies were on average 0.4 eV off in HSE06 and 0.8 in r²SCAN, and up to 1.1 and 1.7 too low (MgO), and seven faces' affinities 0.3 and 0.4 eV off on average, and up to 0.9 and 1.2; the surface energy is untested."}, "notes": ["The cut breaks 15.4 Na–Br (2.95 Å) bonds per nm², for the two new faces together.", "The slab is bare and stoichiometric. A learned potential (PET-OMat) chose its cut and starting positions, from which r²SCAN+rVV10 relaxed it, with its middle held. A reconstruction may have been missed.", "The remaining notes are on the crystal's structure and ground state.", "The gap of a halide in r²SCAN+rVV10 is typically 25 to 35% too narrow, by our tests."], "values": {"surface_energy_J_per_m2": 0.34, "ionisation_energy_eV": 6.63, "electron_affinity_eV": 1.63, "ionisation_energy_hse06_eV": 7.09, "electron_affinity_hse06_eV": 1.59, "gap_at_face_eV": 4.99, "tensile_surface_stress_averaged_over_directions_N_per_m": 0.2, "outer_atoms_move_out_from_slab_middle_A": {"Na": -0.13, "Br": 0.06}}, "measured": ["Measured on NaBr (Fm-3m): electron affinity 0.4 eV (experimental parameter quoted from the review by Poole et al.).", "Measured on NaBr (Fm-3m): surface energy 0.178 J/m² ((001) face, extrapolated to 0 K, cleavage or contact angle)."], "structure": {"cell": {"a": 5.897}, "sites": [["Na", "4a", 0, 0, 0], ["Br", "4b", 0.5, 0.5, 0.5]], "relaxed_in": "r²SCAN+rVV10", "starting_structure": "a measured one from the Crystallography Open Database", "slab": {"atoms": 32, "thickness_A": 21.1, "surface_cell": {"a": 5.9, "b": 7.22, "gamma": 114.1}}}, "ground_state": {"method": "r²SCAN+rVV10", "program": "dft", "energy_above_hull_meV_per_atom": 0, "magnetic_order": "none"}, "notes_on_the_results": {"notes": ["Another cut of this face gives 0.35 J/m²."]}, "run_times": {"this_property": ["The learned potential PET-OMat, first guess at the structure, which DFT may not use (2 atoms): 8 s on 4 vCPUs (AMD EPYC).", "The learned potential PET-OMat, screening and relaxations of candidate slabs, 3 runs (at most 128 atoms): from 17 s (1 face) to 36 s (7 faces) on 16 vCPUs (AMD EPYC), summing to 80 s.", "r²SCAN+rVV10 relaxation in a fixed cell, 3 runs (cell with vacuum): from 15 s (10 atoms, 16 k-points, 3 steps) to 19 s (14 atoms, 12 k-points, 4 steps) on 4 vCPUs (Intel Xeon), summing to 53 s.", "r²SCAN+rVV10 relaxation in a fixed cell, 7 runs (cell with vacuum): from 9 s (20 atoms, 12 k-points, 3 steps) to 43 s (48 atoms, 6 k-points, 3 steps) on 16 vCPUs (Intel Xeon), summing to 2.7 min.", "r²SCAN+rVV10 single point, 13 runs: from 6 s (2 atoms, 225 k-points) to 52 s (28 atoms, 6 k-points, cell with vacuum) on 4 vCPUs (Intel Xeon), summing to 4.0 min.", "r²SCAN+rVV10 single point, 7 runs (cell with vacuum): from 13 s (48 atoms, 3 k-points) to 69 s (64 atoms, 8 k-points) on 16 vCPUs (Intel Xeon), summing to 3.3 min.", "r²SCAN+rVV10 single point with band energies, 5 runs (cell with vacuum): from 9 s (14 atoms, 25 k-points, bands at 23 k-points) to 2.0 min (64 atoms, 8 k-points, bands at 18 k-points) on 16 vCPUs (Intel Xeon), summing to 4.1 min.", "r²SCAN+rVV10 single point with band energies (2 atoms, 5×5×5 k-mesh, bands at 1 k-point): 6 s on 4 vCPUs (Intel Xeon).", "HSE06 single point with band energies (2 atoms, 5×5×5 k-mesh, bands at 1 k-point): 4 s on 16 vCPUs (AMD EPYC).", "HSE06 single point, 5 runs (cell with vacuum): from 7 s (10 atoms, 9 k-points) to 1.8 min (48 atoms, 3 k-points) on 16 vCPUs (Intel Xeon), summing to 4.1 min.", "Together these used 4.5 vCPU-hours.", "These runs were for 5 cuts of its faces together."]}}